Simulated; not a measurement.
{"formula": "RbLiPuS3", "space_group": "Cmcm", "property": "magnetic ordering temperature, exchange couplings and magnons", "method": {"name": "r²SCAN+rVV10 fit to collinear orders' energies, with a classical Monte Carlo", "program": "The DFT code and UppASD 6.0.2", "known_error": "Our tests had too few crystals with such spins to give its error."}, "notes": ["These values belong to the calculated collinear order, which may well not be the real one, and another order would have others.", "The couplings are from the energies of collinear orders, with the relaxed crystal held. 12 runs were made, in cells of up to 24 atoms. The k-meshes have 40 to 80 points.", "The Curie–Weiss temperature is much rougher than an ordering temperature, and can have the wrong sign where couplings compete.", "With the same couplings, quantum spins S would have mean-field and Curie–Weiss temperatures (S + 1)/S times as large as these classical ones.", "The remaining notes are on the crystal's structure and ground state.", "A partly filled 5f shell has several states in r²SCAN, and a calculation can end in one that is up to 0.1 eV per atom above the lowest, with another gap and another ranking of the magnetic orders.", "r²SCAN puts the filled 5f levels of plutonium too high and the empty ones too low, so the real gap may be much wider than r²SCAN's.", "r²SCAN+rVV10 can choose the wrong magnetic order, or give one to a crystal that really has none."], "caution": "Some of these results are doubtful; see the notes after them.", "structure": {"cell": {"a": 4.086, "b": 13.991, "c": 10.459}, "sites": [["Rb", "4c", 0, 0.2605, 0.25], ["Li", "4c", 0, 0.5396, 0.25], ["Pu", "4a", 0, 0, 0], ["S", "4c", 0, 0.9489, 0.25], ["S", "8f", 0, 0.3799, 0.5498]], "relaxed_in": "r²SCAN+rVV10", "starting_structure": "a calculated one from the Open Quantum Materials Database"}, "values": {"curie_temperature_K": null}, "ground_state": {"method": "r²SCAN+rVV10", "program": "dft", "energy_above_hull_meV_per_atom": 0, "magnetic_order": "ferromagnetic", "kind_of_order_is_decided_in_this_method": false}, "notes_on_the_results": {"notes": ["The fit is too poor for any of the figures below to be given as a value. Such a misfit comes from couplings of more than two spins, from orbitals that are filled differently in different orders, or from longer couplings than could be fitted.", "They are fitted to E = −Σ J e·e over pairs of unit vectors, so a positive J favours parallel spins. There are 4 couplings, out to 7.3 Å, which take in those of longer bonds. Of the couplings, 2 are too small to tell from none, and taken as none. The model lacks a coupling between spins two steps apart along a row of neighbours, at 8.2 Å, which no order in a merely doubled cell can show. The fit misses the energies by 8.2 meV per spin, where those energies span 67 meV per spin. The spins are Pu 4.0 μB, by the orders' net moments. Spin–orbit coupling is left out, and the functional describes the f moments of Pu badly, so what follows may be far from the truth.", "The chief couplings in meV, each with the first atom's number of such neighbours: Pu–Pu +18.6 (2 at 5.23 Å), +6.0 (4 at 6.64 Å).", "All of one atom's couplings add up to: Pu +61.0 meV.", "In the model this order is stable against every small turn, so no spiral, canting or other order lies lower.", "In a classical Monte Carlo (UppASD) it orders at 111 K, against 236 K in mean field. In one direction its order has next to no stiffness, since its layers or chains are hardly coupled or since couplings cancel, and a lone layer or chain of such spins never quite orders. So the Monte Carlo's figure is only an estimate: the temperature at which the order spreads across the finite sample that was simulated, or across one of its layers. Whether and where the real crystal orders would depend on its anisotropy and on quantum fluctuations, which are left out. The Curie–Weiss temperature is +236 K for these classical spins.", "Magnons, by UppASD's linear spin-wave theory without anisotropy: their band is 61 meV wide, and some spins twist almost freely, at least in one direction, so no stiffness is given for the long waves.", "The remaining notes are on the crystal's structure and ground state.", "The ground state's moments on plutonium are the spins alone, without the orbital moments that spin–orbit coupling brings. The real moments on plutonium, and their order, may be quite different, or they may vanish.", "The magnetic order is undecided, since the lowest states are too close to rank with confidence."]}, "run_times": {"this_property": ["r²SCAN+rVV10 single point, 11 runs (spin-polarised): from 37 s to 7.1 min (both of those: 24 atoms, 40 k-points) on 16 vCPUs, summing to 31 min.", "r²SCAN+rVV10 single point (12 atoms, 80 k-points, spin-polarised): 2.6 min on 4 vCPUs (Intel Xeon).", "UppASD, classical Heisenberg Monte Carlo temperature scan with the model's ground state and spin waves (2 spins and 6 couplings per cell, supercells of some thousands of spins): 40 s on 16 vCPUs (Intel Xeon).", "Together these used 8.7 vCPU-hours."]}}